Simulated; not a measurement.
{"formula": "C11H12N4O7S", "space_group": "P1", "property": "Bader charges", "method": {"name": "r²SCAN+rVV10, with Bader's analysis of the density", "program": "our DFT code", "known_error": "In our tests on over 100 crystals, our DFT code's and VASP's mean charges of an element differed by 0.01 e in the median, and by about 0.3 e at most, in perchlorates, where our DFT code's match a calculation with all the electrons."}, "notes": ["Sites are numbered by element in the order of the structure's list, and are given only where an element's atoms differ by 0.05 e or more.", "A Bader charge is not an oxidation state: in a salt it's usually smaller, and in an alloy it also counts how the atoms share the space.", "Our own script averages the atoms' charges, and gives any maximum of the density on a bond between two like atoms of a non-metal or metalloid to those atoms."], "caution": "The crystal's structure or ground state is in some doubt; see the notes after the results.", "structure": {"cell": {"a": 5.894, "b": 8.196, "c": 14.318, "alpha": 79.65, "beta": 88.91, "gamma": 82.95}, "sites": [["C", "1a", 0, 0, 0], ["C", "1a", -0.0206, 0.5896, 0.4143], ["C", "1a", 0.0029, 0.52, 0.5201], ["C", "1a", 0.0744, 0.0239, 0.1612], ["C", "1a", 0.0821, 0.4463, 0.3634], ["C", "1a", 0.1122, 0.5061, 0.2603], ["C", "1a", 0.1315, 0.0497, 0.0645], ["C", "1a", 0.3157, 0.3802, 0.4101], ["C", "1a", 0.5253, 0.8284, 0.6496], ["C", "1a", 0.572, 0.9025, 0.5461], ["C", "1a", 0.5713, 0.8984, 0.8117], ["C", "1a", 0.5913, 0.9559, 0.7083], ["C", "1a", 0.5885, 0.3376, 0.0019], ["C", "1a", 0.6477, 0.3654, 0.9056], ["C", "1a", 0.718, 0.3862, 0.0674], ["C", "1a", 0.7641, 0.8811, 0.1288], ["C", "1a", 0.808, 0.9151, 0.029], ["C", "1a", 0.8267, 1.0011, 0.6754], ["C", "1a", 0.8298, 0.4505, 0.8743], ["C", "1a", 0.8928, 0.9393, 0.1935], ["C", "1a", 0.9104, 0.4713, 0.0396], ["C", "1a", 0.9573, 0.5066, 0.9401], ["H", "1a", -0.0306, 0.3484, 0.3744], ["H", "1a", -0.0037, 0.6154, 0.5645], ["H", "1a", 0.0408, 0.0242, 0.9253], ["H", "1a", 0.0788, 0.8047, 0.4263], ["H", "1a", 0.1685, 0.5821, 0.0876], ["H", "1a", 0.242, 0.5896, 0.2387], ["H", "1a", 0.2802, 0.1091, 0.0402], ["H", "1a", 0.3435, 0.8139, 0.658], ["H", "1a", 0.3702, 0.2503, 0.4058], ["H", "1a", 0.4476, 0.4579, 0.382], ["H", "1a", 0.4311, 0.9953, 0.5168], ["H", "1a", 0.4163, 0.8441, 0.837], ["H", "1a", 0.439, 0.2783, 0.0252], ["H", "1a", 0.4664, 0.0678, 0.6899], ["H", "1a", 0.5408, 0.81, 0.9845], ["H", "1a", 0.6067, 0.8075, 0.5016], ["H", "1a", 0.5966, 0.5897, 0.6542], ["H", "1a", 0.6747, 0.3619, 0.1417], ["H", "1a", 0.7981, 0.624, 0.3951], ["H", "1a", 0.8642, 0.1212, 0.6893], ["H", "1a", 0.8722, 0.4776, 0.7999], ["H", "1a", 0.8527, 0.9147, 0.2682], ["H", "1a", 0.8771, 0.434, 0.543], ["H", "1a", 0.962, 0.9022, 0.7035], ["O", "1a", 0.0246, 0.9149, 0.5213], ["O", "1a", 0.1085, 0.7233, 0.3843], ["O", "1a", 0.1452, 0.0752, 0.3101], ["O", "1a", 0.1768, 0.6239, 0.8173], ["O", "1a", 0.247, 0.6607, 0.9596], ["O", "1a", 0.2578, 0.2378, 0.5911], ["O", "1a", 0.3447, 0.2378, 0.8685], ["O", "1a", 0.3821, 0.1482, 0.1967], ["O", "1a", 0.4474, 0.4984, 0.5597], ["O", "1a", 0.473, 0.7263, 0.1118], ["O", "1a", 0.5523, 0.7608, 0.2535], ["O", "1a", 0.5799, 0.318, 0.7559], ["O", "1a", 0.6621, 0.6747, 0.6807], ["O", "1a", 0.767, 0.1824, 0.4999], ["N", "1a", -0.0104, 0.4576, 0.2004], ["N", "1a", 0.0359, 0.5144, 0.107], ["N", "1a", 0.1368, 0.6019, 0.9027], ["N", "1a", 0.2088, 0.0858, 0.2276], ["N", "1a", 0.5157, 0.304, 0.8385], ["N", "1a", 0.5868, 0.7846, 0.1677], ["N", "1a", 0.678, 0.8719, 0.9632], ["N", "1a", 0.725, 0.9196, 0.8688], ["S", "1a", 0.2789, 0.3994, 0.5332], ["S", "1a", 0.8188, 0.0119, 0.5491]], "relaxed_in": "r²SCAN+rVV10", "starting_structure": "a measured one from the Crystallography Open Database"}, "values": {"mean_charges_e": {"C": 0.2, "H": 0.19, "O": -0.85, "N": -0.27, "S": 2.57}, "charges_of_unlike_sites_e": {"C1": 0.03, "C2": 0.57, "C3": -0.2, "C4": 0.28, "C5": 0.05, "C6": 0.67, "C7": 0.01, "C8": -0.15, "C9": 0.57, "C10": -0.18, "C11": 0.69, "C12": 0.03, "C13": 0.01, "C14": 0.28, "C15": 0.03, "C16": 0.32, "C17": 0.54, "C18": -0.16, "C19": 0.07, "C20": 0.07, "C21": 0.54, "C22": 0.32, "H1": 0.09, "H2": 0.11, "H3": 0.13, "H4": 0.63, "H5": 0.51, "H6": 0.12, "H7": 0.1, "H8": 0.06, "H9": 0.11, "H10": 0.09, "H11": 0.12, "H12": 0.11, "H13": 0.1, "H14": 0.14, "H15": 0.51, "H16": 0.09, "H17": 0.62, "H18": 0.13, "H19": 0.04, "H20": 0.12, "H21": 0.19, "H22": 0.18, "H23": 0.13, "H24": 0.09, "O1": -1.38, "O2": -1.18, "O3": -0.47, "O4": -0.48, "O5": -0.55, "O6": -1.38, "O7": -0.52, "O8": -0.52, "O9": -1.38, "O10": -0.55, "O11": -0.48, "O12": -0.48, "O13": -1.17, "O14": -1.37, "N1": -0.8, "N2": -0.9, "N3": 0.3, "N4": 0.34, "N5": 0.34, "N6": 0.3, "N7": -0.9, "N8": -0.81}, "mean_basin_volumes_Å3": {"C": 8.9, "H": 5.2, "O": 16.5, "N": 10.1, "S": 7.1}}, "ground_state": {"method": "r²SCAN+rVV10", "program": "our DFT code", "energy_above_hull_meV_per_atom": 439, "magnetic_order": "none"}, "notes_on_the_results": {"notes": ["The basins leave out 4% of the cell, where the density is under 0.001 electrons per bohr³.", "The remaining notes are on the crystal's structure and ground state.", "Its volume ends 5% smaller than in the measured structure from which it began. The calculation leaves out thermal and zero-point expansion.", "In our tests on crystals of molecules, so narrow a gap in r²SCAN+rVV10 was typically 25 to 40% narrower than HSE06's, which may itself be too narrow."]}, "run_times": {"this_property": ["Our DFT code, r²SCAN+rVV10 single point with Bader charges (70 atoms, 64 k-points): 1.8 min on 16 vCPUs (Intel Xeon)."]}}